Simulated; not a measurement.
{"formula": "Cr4Si4O13", "space_group": "P-1", "property": "refractive index and optical absorption", "method": {"name": "r²SCAN+U by independent particles, moved to HSE06's gap, without excitons, local fields, phonons or spin–orbit coupling", "program": "dft", "known_error": "We have no test on magnets, and in our tests on 54 other crystals with direct gaps over 1.2 eV, it missed the refractive index measured below the gap by 3% on average."}, "notes": ["The onsets share the error of HSE06's gap. In our tests on 44 magnetic insulators of 3d metals, HSE06 missed the measured gap, mostly an edge of absorption, by 0.7 eV on average, and was usually too wide.", "The remaining notes are on the crystal's structure and ground state.", "In our tests on oxides, the gap in r²SCAN with a U missed measured ones by 0.5 eV on average, and was about as often too wide as too narrow.", "r²SCAN+U can choose the wrong magnetic order, or give one to a crystal that really has none."], "caution": "Some of these results are doubtful; see the notes after them.", "values": {"refractive_index_at_long_wavelengths": 1.85, "electronic_permittivity": 3.44, "refractive_index_at_589_nm": 1.92, "refractive_index_at_589_nm_by_polarisation": {"at 15° from b": 1.84, "nearly perpendicular to the ab plane": 1.86, "along a": 2.06}, "birefringence_at_long_wavelengths": 0.129, "birefringence_at_589_nm": 0.224, "abbe_number": 8.7, "onset_of_direct_absorption_at_1_per_μm_eV": 2.76, "onset_above_band_gap_eV": 0.01, "onset_of_direct_absorption_at_10_per_μm_eV": 2.78, "direct_absorption_at_589_nm_per_μm": 0, "efficiency_of_an_ideal_solar_cell_0.5_μm_thick_by_direct_absorption_percent": 6.6}, "structure": {"cell": {"a": 7.014, "b": 7.573, "c": 9.725, "alpha": 69.29, "beta": 78.86, "gamma": 75.91}, "sites": [["Cr", "2i", 0.0816, 0.0185, 0.1331], ["Cr", "2i", 0.0824, 0.6926, 0.5015], ["Cr", "2i", 0.4153, 0.3089, 0.5194], ["Cr", "2i", 0.409, 0.9204, 0.8817], ["Si", "2i", 0.1231, 0.3581, 0.8089], ["Si", "2i", 0.2406, 0.3228, 0.2267], ["Si", "2i", 0.2262, 0.9292, 0.6619], ["Si", "2i", 0.4559, 0.6197, 0.1972], ["O", "2i", -0.0502, 0.5249, 0.8405], ["O", "2i", 0.0002, 0.0579, 0.6457], ["O", "2i", 0.0858, 0.1408, 0.9044], ["O", "2i", 0.159, 0.4095, 0.6283], ["O", "2i", 0.1781, 0.8192, 0.8408], ["O", "2i", 0.2198, 0.2742, 0.406], ["O", "2i", 0.2807, 0.1466, 0.1622], ["O", "2i", 0.3103, 0.7862, 0.5652], ["O", "2i", 0.318, 0.3687, 0.8648], ["O", "2i", 0.3272, 0.8202, 0.1044], ["O", "2i", 0.4263, 0.4334, 0.1645], ["O", "2i", 0.4154, 0.5879, 0.3763], ["O", "2i", 0.3939, 0.0501, 0.6599]], "relaxed_in": "r²SCAN+U (U = 1 eV on Cr)", "starting_structure": "a calculated one from the Materials Project"}, "ground_state": {"method": "r²SCAN+U", "program": "dft", "energy_above_hull_meV_per_atom": 110, "magnetic_order": "antiferromagnetic"}, "notes_on_the_results": {"notes": ["Every transition is moved up by 1.39 eV, which makes the least direct gap 2.76 eV, as in HSE06. That is also its band gap, to within 0.02 eV.", "The transition across r²SCAN+U's least direct gap is forbidden or nearly so: its Kane energy 2|p|²/m is under 0.01 eV. No transition at that point up to 3.0 eV higher has a mean Kane energy of 1 eV. But absorption is strong just above that gap, so the transition across the least direct gap doesn't describe the edge.", "Some polarisation reaches 1 per μm at 2.76 eV, and at 3.71 eV all of them do, a spread of 0.95 eV. The first polarisation lies along a and the last at 35° from c, 89° apart. In between, the strongest absorption falls back to 0.30 per μm, at 3.00 eV.", "Up to 10 eV, the mean ε₂, smoothed by 0.1 eV, has peaks of 1.2 at 2.8 eV, 0.97 at 3.8 eV and 3.1 at 8.7 eV.", "Sunlight (AM1.5G) offers 3.5 mA/cm² above the band gap of 2.75 eV, of which a film 500 nm thick on a mirror, with no reflection at its front, absorbs 2.9. With only the radiative loss of a perfect absorber with that gap, a film's efficiency would be 6.6%. That is as uncertain as the absorption near the edge.", "The shift exceeds the gap that it corrects, so the strength of the absorption near the edge is uncertain. Where that absorption is strong, the index is uncertain too, even at long wavelengths. In a magnet one shift for all transitions is crude, and those within an ion's own shell, which colour many such crystals, are missing.", "The remaining notes are on the crystal's structure and ground state.", "The crystal's relaxation moved far from the starting structure.", "The lowest calculated mixture of competing phases rests on the fitted energy of Cr, with which that metal's compounds are usually off by 0.1 eV for each of its atoms, and seldom by over 0.3. Alloys and other metal-rich compounds of Cr are left out in r²SCAN+U, and one of them might lower the mixture."]}, "run_times": {"this_property": ["HSE06 single point with band energies (84 atoms, 6 k-points, bands at 2 k-points, spin-polarised): 3.1 min on 32 vCPUs (Intel Xeon).", "r²SCAN+U single point with independent-particle optics (84 atoms, 48 k-points, 24-point k-mesh for the optics, 595 bands, k·p interpolation between the k-points, spin-polarised): 8.4 min on 16 vCPUs (Intel Xeon).", "r²SCAN+U single point with independent-particle optics (84 atoms, 48 k-points, 1 k-point for the optics, 182 empty bands, spin-polarised): 14 min on 16 vCPUs (Intel Xeon).", "Together these used 7.7 vCPU-hours."]}}